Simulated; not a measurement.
{"formula": "Li4BaCu3F12", "space_group": "Im-3", "property": "relaxed structure and formation energy", "method": {"name": "r²SCAN", "program": "dft", "known_error": "On oxides and halides in our tests, it missed measured formation enthalpies by 0.07 eV per atom and volumes by 1% on average. Its competing phases and elements may have used any of our builds. Put on one zero, their energies agreed within 0.13 meV per atom in nine of ten, but about one magnetic run in fifty ended in another state."}, "notes": ["A learned potential took the relaxation's first steps, and DFT finished it. No distortion of lower symmetry was looked for, except any that an order of spins or orbitals brings, so the crystal may be unstable against one.", "The hull is built from a list of measured and predicted phases of these elements, in the same method. Most of those were relaxed by a learned potential and then loosely by DFT, which in a few left the potential's cell as it was.", "In our tests the cohesive energies of 22 transition metals missed by 0.4 eV per atom on average, and a compound carries its elements' errors in proportion.", "The formation energy is relative to bcc Li, bcc Ba, fcc Cu and F₂ molecules.", "Our list of phases has no other structure of this formula, so none was compared.", "r²SCAN can choose the wrong magnetic order, or give one to a crystal that really has none."], "caution": "Some of these results are doubtful; see the notes after them.", "structure": {"cell": {"a": 7.532}, "sites": [["Li", "8c", 0.25, 0.25, 0.25], ["Ba", "2a", 0, 0, 0], ["Cu", "6b", 0, 0.5, 0.5], ["F", "24g", 0, 0.1745, 0.317]], "relaxed_in": "r²SCAN", "before_relaxation": {"source": "a calculated one from the Alexandria database", "space_group": "Im-3", "cell": {"a": 7.68}, "sites": [["Li", "8c", 0.25, 0.25, 0.25], ["Ba", "2a", 0, 0, 0], ["Cu", "6b", 0, 0.5, 0.5], ["F", "24g", 0, 0.1719, 0.3168]]}}, "values": {"formation_energy_eV_per_atom": -2.738, "energy_above_hull_meV_per_atom": 0, "cohesive_energy_eV_per_atom": 4.27, "band_gap_eV": 2.36, "gap_is_direct": false, "least_direct_gap_eV": 2.38, "density_g_per_cm3": 4.54, "volume_Å3_per_atom": 10.68, "magnetic_order": "ferromagnetic", "kind_of_order_is_decided_in_this_method": false, "net_moment_μB_per_formula_unit": 3.0, "dimensions_of_bonding": 3, "is_polar": false, "nearest_neighbours_Å": {"Cu–F": 1.9, "Li–F": 2.03, "Ba–F": 2.73}, "neighbours": {"Li": "6 F at 2.03 Å [LiF₆ octahedron]", "Ba": "12 F at 2.73 Å [BaF₁₂ icosahedron]", "Cu": "4 F at 1.90 Å [CuF₄ square]", "F": "1 Cu at 1.90 Å, 2 Li at 2.03 Å and 1 Ba at 2.73 Å"}, "shortest_distances_of_other_pairs_Å": {"Li–Ba": 3.26, "Li–Cu": 3.26, "Li–Li": 3.77, "Ba–Cu": 3.77, "Cu–Cu": 3.77}, "lowest_mixture_of_other_formulas": [{"formula": "Ba2Cu5F14", "space_group": "C2/c", "share_of_atoms": 0.525, "formation_energy_eV_per_atom": -2.527, "structure_is_from": "the Materials Project"}, {"formula": "LiF", "space_group": "Fm-3m", "share_of_atoms": 0.4, "formation_energy_eV_per_atom": -3.171, "structure_is_from": "the Materials Project"}, {"formula": "CuF2", "space_group": "P2_1/c", "share_of_atoms": 0.075, "formation_energy_eV_per_atom": -1.833, "structure_is_from": "the Materials Project"}], "energy_above_that_mixture_meV_per_atom": -5}, "notes_on_the_results": {"notes": ["The lowest orders that were compared lie within 1 meV per magnetic atom of each other, so in this method the crystal would order only below about 10 K, if at all, unless other pairs of spins couple more strongly.", "Through its 6 F, Li shares faces with 2 Ba, and corners with 6 Li (Li–F–Li 136°) and 6 Cu. Through its 12 F, Ba shares faces with 8 Li, and edges with 6 Cu. Through its 4 F, Cu shares edges with 2 Ba, and corners with 8 Li.", "The magnetic order is undecided, since the lowest states are too close to rank with confidence.", "The band gap is indirect, from Γ to H. Both edges of the gap belong to the minority spin. The least direct gap within one spin lies at a point near k = (0.33, 0, 0). Here k is in the reciprocal axes of the conventional cell.", "Without a U, the gap in r²SCAN of a compound with moments on an open d shell can be several times too narrow."]}, "run_times": {"relaxation_and_ground_state": ["The learned potential PET-MAD, first guess at the structure, which DFT may not use (20 atoms): 12 s on 4 vCPUs (AMD EPYC).", "r²SCAN single point, 8 runs: from 10 s (20 atoms, 3×3×3 k-mesh, light settings) to 47 s (40 atoms, 16 k-points, spin-polarised, light settings) on 4 vCPUs (Intel Xeon), summing to 3.1 min.", "r²SCAN single point, 2 runs (spin-polarised): 16 s (40 atoms, 108 k-points) and 23 s (20 atoms, 6×6×6 k-mesh) on 16 vCPUs (Intel Xeon).", "r²SCAN relaxation (20 atoms, 4×4×4 k-mesh, spin-polarised, 4 steps): 9 s on 16 vCPUs (Intel Xeon).", "r²SCAN single point with band energies, 2 runs (20 atoms, 6×6×6 k-mesh, spin-polarised): 7 s (bands at 26 k-points) and 8 s (bands at 15 k-points) on 16 vCPUs (AMD EPYC).", "Together these used 30 vCPU-minutes."]}}